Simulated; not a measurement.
{"formula": "BiMnO(PO4)", "space_group": "P-1", "property": "electric field gradients and quadrupole couplings", "method": {"name": "r²SCAN+U (U = 1.7 eV on Mn)", "program": "dft", "known_error": "In our tests on 74 crystals, none a known magnet or with a U, 83 quadrupole couplings lay typically 10% from the measured ones, but small ones can be far off, and in four salts with nearly degenerate d orbitals Fe's Mössbauer splittings were mostly 1.6 to 3 times too large."}, "notes": ["The gradients are for atoms at rest. Vzz is the tensor's principal value of largest size. A coupling is the size of eQVzz/h, for the isotope's tabulated quadrupole moment Q (Stone, IAEA, INDC(NDS)-0833, 2021, and for Bi arXiv:2503.19488). A site's number counts its element's sites in the structure's order. The gradients are calculated with harder PAW data than usual, which can change the gradients at elements other than Bi by about a tenth.", "Spin–orbit coupling is left out, which can move the gradients at and beside Bi. In our tests it moved some heavy elements' by next to nothing, and Bi's in Bi₂Se₃ by over half.", "The gradients are those of the magnetic state, whose order, uneven filling of the orbitals or slight distortion can give a site a gradient or an asymmetry that the structure's symmetry forbids. Where it makes a site's atoms differ, the largest is given. An NQR line leaves out the hyperfine field of that order, which would split it.", "The remaining notes are on the crystal's structure and ground state.", "In our tests on oxides of divalent Mn or Ni, the gap in r²SCAN with a U was mostly too narrow, by up to 1.8 eV.", "With spin–orbit coupling a gap in r²SCAN+U is usually too narrow, so it needn't be nearer the real one than the gap without.", "r²SCAN+U can choose the wrong magnetic order, or give one to a crystal that really has none."], "caution": "Some of these results are doubtful; see the notes after them.", "values": {"sites": {"Bi": {"Vzz_1e21_V_per_m2": -79.7, "asymmetry": 0.4, "Vzz_axis": "towards a neighbouring O", "isotope": "209Bi", "quadrupole_coupling_size_MHz": 814, "highest_NQR_line_MHz": 134}, "Mn": {"Vzz_1e21_V_per_m2": 3.35, "asymmetry": 0.29, "isotope": "55Mn", "quadrupole_coupling_size_MHz": 26.7, "highest_NQR_line_MHz": 7.88}, "P": {"Vzz_1e21_V_per_m2": -1.05, "asymmetry": 0.84}, "O1": {"Vzz_1e21_V_per_m2": 9.09, "asymmetry": 0.71, "isotope": "17O", "quadrupole_coupling_size_MHz": 5.63, "highest_NQR_line_MHz": 1.56}, "O2": {"Vzz_1e21_V_per_m2": 8.77, "asymmetry": 0.6, "isotope": "17O", "quadrupole_coupling_size_MHz": 5.43, "highest_NQR_line_MHz": 1.53}, "O3": {"Vzz_1e21_V_per_m2": 6.06, "asymmetry": 0.6, "isotope": "17O", "quadrupole_coupling_size_MHz": 3.75, "highest_NQR_line_MHz": 1.06}, "O4": {"Vzz_1e21_V_per_m2": 8.46, "asymmetry": 0.35, "isotope": "17O", "quadrupole_coupling_size_MHz": 5.24, "highest_NQR_line_MHz": 1.54}, "O5": {"Vzz_1e21_V_per_m2": 8.05, "asymmetry": 0.47, "isotope": "17O", "quadrupole_coupling_size_MHz": 4.98, "highest_NQR_line_MHz": 1.44}}}, "structure": {"cell": {"a": 5.322, "b": 6.748, "c": 6.792, "alpha": 110.26, "beta": 107.37, "gamma": 97.79}, "sites": [["Bi", "2i", 0.105, 0.2695, 0.047], ["Mn", "2i", 0.3298, 0.8718, 0.7085], ["P", "2i", 0.3349, 0.3247, 0.6212], ["O", "2i", 0.1063, 0.2815, 0.395], ["O", "2i", 0.2207, 0.176, 0.7219], ["O", "2i", 0.2626, 0.9998, 0.0451], ["O", "2i", 0.4057, 0.7285, 0.4106], ["O", "2i", 0.4048, 0.5695, 0.7833]], "relaxed_in": "r²SCAN+U (U = 1.7 eV on Mn)", "starting_structure": "a calculated one from the Open Quantum Materials Database"}, "ground_state": {"method": "r²SCAN+U", "program": "dft", "energy_above_hull_meV_per_atom": 0, "magnetic_order": "antiferromagnetic"}, "notes_on_the_results": {"notes": ["By Löwdin's projections, Bi's p orbital along the axis of Vzz holds 0.68 electrons, and the two across it 0.48 each on average. These counts move charge from anions to cations, so they compare only between sites with like neighbours, and to about 0.03 electron. In our tests such counts followed large changes of a gradient, but not always those of about 10%.", "Where the asymmetry is near 1, Vzz's sign and axis say little."]}, "run_times": {"this_property": ["r²SCAN+U single point with electric field gradients (32 atoms, 105 k-points, spin-polarised, 800 eV cutoff): 1.8 min on 16 vCPUs (AMD EPYC).", "r²SCAN+U single point (32 atoms, 105 k-points, spin-polarised): 61 s on 16 vCPUs (AMD EPYC).", "Together these used 45 vCPU-minutes."]}}